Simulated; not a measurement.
{"fragment": "SiBr2CH3", "formula": "SiCH3Br2", "face": "HfSi(210)", "about": "Part of a network of reactions for the thermal atomic layer deposition of HfSi on itself. The slab was cut from the crystal at rev-vdW-DF2's lattice (a = 6.878, b = 3.778, c = 5.234 Å), and is 6.0 Å thick, with its lowest 42% of atoms held and Si outermost. In rev-vdW-DF2 it had the lowest surface energy of 39 endings of 9 low-index faces that aren't polar, each in its smallest cell, at chemical potentials midway between those of the film's equilibria with its two neighbouring solids. In rev-vdW-DF2's tests of this slab with Cl, CO and an adatom, a finer k-mesh than the energies' moved an energy of adsorption by up to 0.004 eV (0.2%), a wider cell (where the site was the same) by 0.009 eV (0.5%), and more held layers by 0.07 eV (4.1%), where the percentages are of those energies' mean size.", "method": "Plane-wave PAW DFT. rev-vdW-DF2 made the structures and vibrations, from starts that learned potentials proposed, and r²SCAN+rVV10, optB88-vdW and RPBE are single points on those structures. optB88-vdW is close kin to rev-vdW-DF2, so their agreement shows little, and RPBE has no dispersion, so it binds large fragments too weakly. A star marks what is adsorbed. Each fragment is alone in its cell on a clean face, where a film that grows is crowded and rough. Energies are electronic, with no zero-point energy unless they say so. The slab is Hf24Si24, with its lowest 20 atoms held, in a cell of 1.07 nm² by 22.5 Å, with a dipole correction. Its k-mesh is 2×2 shifted for structures and 3×3 for energies, which are extrapolated from a Gaussian smearing of 0.2 eV. Each energy had a search for lower electronic states. rev-vdW-DF2's also tested for a magnet, and the other methods have spin only where it found one. Free molecules and solids were relaxed in rev-vdW-DF2 too, in cells and meshes of their own, and each method has one cutoff for them and the slab. Atoms count as bonded within 1.22 times the sum of their covalent radii plus 0.1 Å, and hollows of different stacking aren't told apart. Wavenumbers are with the slab held still, so by the reduced mass the stretch of a bond to one of its atoms is too low, by up to about half where that atom is much the lighter.", "search": "The learned potential PET-MAD relaxed 112 starts, which were made by docking it at random sites. It then tried 64 changes to the lowest. Another learned potential relaxed 144 more starts. DFT relaxed 2 of the proposed structures.", "known_errors": ["Against 9 binding energies of H, O and small molecules on Ru, Rh and Ir, derived from measurements, the mean absolute error was 0.33 eV (29% of the mean size) in rev-vdW-DF2, 0.49 (43%) in r²SCAN+rVV10, 0.33 (29%) in optB88-vdW and 0.29 (25%) in RPBE. In rev-vdW-DF2, all of them were too strong. RPBE's error is mostly that of NH₃ and two alkanes, which it binds too weakly or not at all. In rev-vdW-DF2, 7 differences between them of over 0.2 eV (0.61 on average) were 25% off, and 100% had the right sign. So rev-vdW-DF2 missed our pass mark (0.2 eV and 25%, with differences under 50% off and 85% right in sign). Trends between faces are barely tested. No measured case had a halogen, a precursor or a large ligand, or was on Mo or a compound.", "A random 75 early fragments were searched again, about three times as hard and from another seed. In rev-vdW-DF2 that found a state over 0.1 eV lower (3% of a mean formation energy) in 6 of them, by at most 0.8 eV. The larger ones among them had had about 50 to 65 starts on PET-MAD, where later ones have 112."], "first_starts_that_became_something_else_on_PET-MAD": {"SiBrCH3* + Br*": 33, "SiCH3* + 2 Br*": 4}, "formation_energy_eV": {"reaction": "CH4(g) + SiH4(g) + 2 HBr(g) → SiBr2CH3* + 3.5 H2(g)", "rev-vdW-DF2": -3.39, "r²SCAN+rVV10": -3.4, "optB88-vdW": -3.46, "RPBE": -1.99, "range": "1.47 eV, 48% of their mean size (0.07 eV without RPBE)", "signs": "agree"}, "in_rev-vdW-DF2": {"bonded": "Si to 1 Hf; Br to 1 Hf (×2)", "bonds_to_the_slab_Å": {"Si5–Hf(s)": [2.62], "Br6–Hf(s)": [2.75], "Br7–Hf(s)": [2.81]}, "own_bonds_Å": {"C1–H2": 1.1, "C1–H3": 1.1, "C1–H4": 1.1, "C1–Si5": 1.89, "Si5–Br6": 2.51, "Si5–Br7": 2.5}, "bader_charge_e": -0.71, "bader_charges_e": {"C1": -0.71, "H2": 0.02, "H3": 0.03, "H4": 0.03, "Si5": 1.13, "Br6": -0.6, "Br7": -0.6}, "work_function_eV": {"clean": 4.4, "with_it": 4.41}, "d_band_centre_of_the_bonded_atoms_when_clean_eV": 1.4, "largest_move_of_a_slab_atom_Å": 0.19, "wavenumbers_cm-1": "42 50 54 89 113 120 137 143 179 187 214 272 655 739 751 1210 1389 1392 2931 3010 3036", "poses_and_their_eV_above_it_on_the_structures_mesh": [["Si to 1 Hf; Br to 1 Hf (×2)", 0.0], ["Si to 1 Hf; Br to 1 Hf (×2)", 0.24]], "structure_Å": "C1 0.00 0.00 3.26; H2 1.00 -0.45 3.27; H3 0.11 1.09 3.21; H4 -0.52 -0.26 4.19; Si5 -0.89 -0.59 1.71; Br6 -3.18 0.20 2.38; Br7 -1.27 -2.96 2.44; Hf(s) -0.40 -0.39 -0.86; Hf(s) -3.38 0.94 -0.26; Hf(s) -1.03 -3.65 -0.27"}, "run_times": ["a search for a fragment's poses with the learned potential PET-MAD (55 atoms): 317 s on 16 vCPUs (AMD EPYC).", "relaxations with a learned potential, and not DFT (55 atoms): 25 s on one shared H100.", "rev-vdW-DF2 relaxation of a slab, 3 runs (48 to 55 atoms): 55 to 122 s each on 16 vCPUs (AMD EPYC, Intel Xeon).", "rev-vdW-DF2 single point on a slab, with a search for lower electronic states, 3 runs (48 to 55 atoms): 25 to 248 s each on 16 vCPUs (AMD EPYC, Intel Xeon).", "r²SCAN+rVV10 single point on a slab, with a search for lower electronic states, 2 runs (48 to 55 atoms): 90 to 129 s each on 16 vCPUs (AMD EPYC).", "optB88-vdW single point on a slab, with a search for lower electronic states, 2 runs (48 to 55 atoms): 40 to 50 s each on 16 vCPUs (AMD EPYC).", "RPBE single point on a slab, with a search for lower electronic states, 2 runs (48 to 55 atoms): 24 to 104 s each on 16 vCPUs (AMD EPYC, Intel Xeon).", "rev-vdW-DF2 force constants of an adsorbate by finite differences in the DFT code, 2 runs (55 atoms): 211 to 284 s each on 16 vCPUs (AMD EPYC)."]}